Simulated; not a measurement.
{"formula": "Cs2InBr5", "space_group": "I4mm", "property": "effective masses", "method": {"name": "r²SCAN+rVV10 without spin–orbit coupling or phonons, as the bare bands' conductivity masses, averaged over each edge's carriers at 300 K", "program": "The DFT code and BoltzTraP2 26.3.1", "known_error": "In our tests against HSE06 with spin–orbit coupling, r²SCAN's mean masses were 8% off for the electrons of 12 semiconductors and 13% off for the holes of nine, which were mostly too light."}, "notes": ["A carrier's mass is the harmonic mean over directions.", "The distance to the next band is the least at one k-point, among the states within 0.1 eV of the edge.", "Spin–orbit coupling on its heavy atoms can change the masses markedly.", "Coordinates of k are in the reciprocal axes of the conventional cell.", "The remaining notes are on the crystal's structure and ground state.", "The gap of a halide in r²SCAN+rVV10 is typically 25 to 35% too narrow, by our tests."], "caution": "Some of these results are doubtful; see the notes after them.", "structure": {"cell": {"a": 7.921, "c": 10.197}, "sites": [["Cs", "4b", 0, 0.5, 0], ["In", "2a", 0, 0, 0.2049], ["Br", "2a", 0, 0, 0.9565], ["Br", "8c", 0.2312, 0.2312, 0.2553]], "relaxed_in": "r²SCAN+rVV10", "starting_structure": "a calculated one from the Open Quantum Materials Database"}, "values": {"electron_mass_mₑ": 0.51, "electron_masses_by_direction_mₑ": {"in the ab plane": 0.46, "along c": 0.68}, "electron_density_of_states_mass_mₑ": 0.5, "effective_density_of_conduction_states_at_300_K_per_cm3": 8.9e+18, "conduction_bottom_at": "Γ", "distance_to_the_next_conduction_band_eV": 1.88, "hole_mass_mₑ": 2.8, "hole_masses_by_direction_mₑ": {"in the ab plane": 2.1, "along c": 9.0}, "hole_density_of_states_mass_mₑ": 6.7, "effective_density_of_valence_states_at_300_K_per_cm3": 4.3e+20, "valence_top_at": "Γ", "distance_to_the_next_valence_band_eV": 0.02}, "ground_state": {"method": "r²SCAN+rVV10", "program": "dft", "energy_above_hull_meV_per_atom": 42, "magnetic_order": "none"}, "notes_on_the_results": {"notes": ["HSE06 puts the valence top near k = (0.35, 0, 0.06), so the holes' masses may differ from these.", "With spin–orbit coupling the valence top is at a point near k = (0.17, 0, 0), so the holes' masses may differ from these."]}, "run_times": {"this_property": ["r²SCAN+rVV10 single point with band energies, 2 runs (8 atoms, 3×3×3 k-mesh): 19 s (bands at 27 k-points) and 20 s (bands at 41 k-points) on 4 vCPUs (Intel Xeon).", "r²SCAN+rVV10 single point with band energies, 4 runs (8 atoms, 3×3×3 k-mesh): from 6 s (bands at 149 k-points) to 21 s (bands at 320 k-points) on 16 vCPUs, summing to 61 s.", "BoltzTraP2, band interpolation and Boltzmann transport (8 atoms, 8 bands, 442 irreducible k-points): 8 s on 4 vCPUs (AMD EPYC).", "Together these used 19 vCPU-minutes."]}}